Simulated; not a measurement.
{"formula": "K3SbTe3", "space_group": "P2_13", "property": "Mössbauer parameters", "of": {"nucleus": "121Sb"}, "method": {"name": "r²SCAN+rVV10", "program": "dft", "known_error": "In our tests its isomer shifts missed 16 measured ones by 0.5 mm/s on average, and its quadrupole couplings missed 83 measured ones of various elements, three of them Sb's, by 10% in the median."}, "notes": ["The parameters are for atoms at rest. Velocities are for the γ ray of 37.13 keV. The coupling is eQVzz, for the ground level's tabulated quadrupole moment Q of −543 mb (Stone, IAEA, INDC(NDS)-0833, 2021).", "The isomer shift is against InSb, from the density at the nucleus by a straight line that is fitted to the measured shifts of 16 sites. In our tests that line put InSb itself at +0.47 mm/s, and not at zero. How well it ranks similar crystals hasn't been tested.", "Spin–orbit coupling is left out, which can move the gradients at and beside Sb and Te. In our tests it moved some heavy elements' by next to nothing, and Bi's in Bi₂Se₃ by over half.", "The remaining notes are on the crystal's structure and ground state.", "The gap in r²SCAN+rVV10 is typically 20 to 30% too narrow, by our tests.", "With spin–orbit coupling a gap in r²SCAN+rVV10 is usually too narrow, so it needn't be nearer the real one than the gap without."], "caution": "The crystal's structure or ground state is in some doubt; see the notes after the results.", "values": {"sites": {"Sb": {"isomer_shift_mm_per_s": -3.25, "quadrupole_coupling_mm_per_s": 8.27, "Vzz_1e21_V_per_m2": -18.9, "asymmetry": 0, "Vzz_axis": "along ⟨111⟩"}}}, "structure": {"cell": {"a": 10.303}, "sites": [["K", "4a", 0.0767, 0.0767, 0.0767], ["K", "4a", 0.3176, 0.3176, 0.3176], ["K", "4a", 0.8262, 0.8262, 0.8262], ["Sb", "4a", 0.5319, 0.5319, 0.5319], ["Te", "12b", -0.0003, 0.2258, 0.3864]], "relaxed_in": "r²SCAN+rVV10", "starting_structure": "a measured one from the Crystallography Open Database"}, "ground_state": {"method": "r²SCAN+rVV10", "program": "dft", "energy_above_hull_meV_per_atom": 0, "magnetic_order": "none"}, "notes_on_the_results": {"notes": ["By Löwdin's projections, Sb's valence shell holds 1.80 s and 2.90 p electrons, of which the p orbital along the axis of Vzz holds 1.15 electrons, and the two across it 0.88 each on average. These counts move charge from anions to cations, so they compare only between sites with like neighbours, and to about 0.03 electron. In our tests such counts followed large changes of a gradient, but not always those of about 10%. In a few test crystals an s electron was worth about −19 mm/s of shift, and a p electron +1.", "The remaining notes are on the crystal's structure and ground state.", "The ground state's band edges weren't searched for again with spin–orbit coupling, so its gap with that may be too wide."]}, "run_times": {"this_property": ["r²SCAN+rVV10 single point with electric field gradients (28 atoms, 54 k-points): 28 s on 16 vCPUs (AMD EPYC).", "r²SCAN+rVV10 single point (28 atoms, 54 k-points): 40 s on 16 vCPUs (AMD EPYC).", "Together these used 18 vCPU-minutes."]}}